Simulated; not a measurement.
{"material": "amorphous SiO₂/largely crystalline HfO₂ with an oxide layer of 50% Gd and 50% Tm", "family": "dipole layers between amorphous silica and largely crystalline hafnia", "design": {"dopant": "Tm", "codopant": "Gd", "share": 50}, "added_cations_1e14_per_cm2": {"Gd": 3.63, "Tm": 3.63}, "method": "Learned potentials made this structure. NEP89 quenched the two films, and PET-MAD relaxed them, and then, with every mass set to 25 u, melted the middle of the stack at 5000 K, held it at 3200 K for 4.5 ps, cooled it to 1400 K in 9 ps and then to 100 K, and relaxed it. r²SCAN in VASP at 420 eV (PAW, Γ point, dipole correction) then relaxed it for up to 12 steps, towards 0.12 eV/Å. Atoms tagged 0 stayed where the potentials put them, and those tagged 2 moved as one body. A threshold shift is the vacuum step of a blank, which is the same stack with a layer of HfO₂, less this stack's. The learned potential is poor for open 4f shells, so it melted Y in place of Gd, and only the DFT relaxation tells the two apart. There Gd is trivalent, with its 4f electrons held in the core, so their levels are left out of the gap. The learned potential is poor for open 4f shells, so it melted Lu in place of Tm, and only the DFT relaxation tells the two apart. There Tm is trivalent, with its 4f electrons held in the core, so their levels are left out of the gap. Our DFT code has no PAW file of Eu, Gd or Yb with 4f in the core, so VASP calculated these cells. The undoped ones are our DFT code's.", "check_against_measurements": "This method missed its check: for six elements, differences between mean shifts were 0.32 V off, where 0.25 was allowed and predicting no change gives 0.44. That supports a large change's direction, and not its size. The other quantities are unchecked. Measured with Gd alone, in other stacks: about −0.35 V from a cap of unknown dose, though +0.11 V without the gate's silicon overlayer (Caraveo-Frescas et al., Applied Physics Letters, 2012). No measured shift was compared for Tm.", "limits": "There is no silicon channel, gate metal or fixed charge, and the layer was put at the interface by hand. The potentials have no explicit long-range electrostatics. PET-MAD's energies favour large dipoles more than r²SCAN's do, so it probably exaggerates differences between layers. The slab's free faces can set its gap. The melt's height is fixed by an assumed volume for each oxide, which the added thickness mostly repeats.", "note": "This is one small glass. Its step scatters from glass to glass by 0.6 to 1.2 V, depending on the layer, so only the mean of many is a prediction. A state's shares are of its weight inside VASP's PAW spheres, and another division would give other shares.", "caution": "Some of these results are doubtful; see the notes after them.", "zero_of_the_shifts": "The blank only adds HfO₂ to HfO₂, which should shift nothing, yet its vacuum step lies 0.26 ± 0.05 V from that of the stack with no layer, for an unknown cause. So the zero of these shifts is unsure by about that much, and those from the blank were mostly more negative than the measured ones.", "threshold_shift_of_all_cells_V": {"mean": -0.281, "standard_error": 0.082, "cells": 128, "mean_from_the_stack_with_no_layer": -0.016}, "r2SCAN": {"vacuum_step_hafnia_less_silica_eV": -1.113, "slab_gap_eV": 3.7, "highest_filled_state_shares": {"O": 0.93, "Si": 0.0, "Hf": 0.05, "Tm": 0.0, "Gd": 0.03}, "lowest_empty_state_shares": {"O": 0.18, "Si": 0.0, "Hf": 0.82, "Tm": 0.0, "Gd": 0.0}, "threshold_shift_V": -0.164, "largest_force_left_eV_per_angstrom": 0.069, "dopants": {"Gd": {"effective_coordination_number": 5.14, "oxygen_bond_angstrom": 2.258, "share_of_its_oxygens_on_Si": 0.43, "share_of_its_oxygens_on_Hf": 0.71}, "Tm": {"effective_coordination_number": 4.67, "oxygen_bond_angstrom": 2.189, "share_of_its_oxygens_on_Si": 0.45, "share_of_its_oxygens_on_Hf": 0.55}}, "Si_O_Si_bridges": 39, "oxygens_on_one_Si": 18, "O_O_bonds": 0}, "structure_from_the_learned_potentials": {"cell_angstrom": [10.5, 10.5, 29.0], "elements": "O O O O O O Si O Si Si Si O O O O O Si Si Si O O O O O O Si Si Si O O O Si O O O O Si O O O O Si O O O O Si Si O O Si Si O O Si O O O O O Si Si Si Si O O O Si O O O Si O O Hf O O Hf Hf Hf O O O Hf O O O O Hf O O O Hf O O Hf O O O O Hf O Hf O O Hf O O O O O O Hf Hf Hf O Hf Hf O O O Hf Hf O Hf O O O Hf O Hf O O O O O O O O Hf Hf O O Hf O Tm O O O O Tm Gd O O O O Gd Gd O Tm Gd Tm O O", "tags": "01000110010010111010110110011101111010000110111101110000110000011010101022221112112112212212212122211122122221112211111112221112121121212122221111111111111111111111", "positions_angstrom": [[2.609, 7.785, 8.081], [1.913, 6.261, 19.036], [5.663, 5.964, 8.298], [4.306, 8.141, 6.133], [8.296, 1.01, 5.97], [8.112, 9.746, 12.28], [9.352, 9.248, 13.216], [8.242, 5.737, 7.293], [5.286, 4.387, 8.232], [8.623, 5.436, 10.53], [10.488, 8.053, 6.247], [6.395, 3.799, 7.223], [4.975, 2.87, 12.108], [2.153, 3.563, 5.513], [5.542, 3.588, 9.651], [1.187, 9.91, 9.312], [5.024, 8.758, 13.374], [8.825, 5.439, 5.807], [1.289, 8.312, 8.869], [3.838, 4.085, 7.57], [4.944, 1.1, 10.063], [4.427, 5.945, 10.884], [0.274, 1.742, 5.803], [7.464, 5.047, 11.528], [3.012, 3.957, 13.362], [6.728, 1.001, 6.3], [0.624, 3.317, 6.047], [0.323, 6.037, 19.214], [7.78, 6.664, 9.621], [9.412, 4.302, 9.651], [6.477, 1.127, 7.928], [5.799, 0.176, 9.054], [10.136, 5.935, 17.77], [7.027, 9.959, 9.866], [4.337, 2.058, 14.736], [6.797, 8.0, 7.317], [0.406, 3.693, 9.217], [1.538, 8.068, 5.729], [9.853, 0.628, 7.998], [2.889, 5.972, 6.058], [6.051, 10.086, 5.876], [0.544, 7.142, 11.616], [0.642, 2.12, 9.68], [4.785, 4.361, 5.153], [5.197, 8.698, 11.803], [1.606, 6.309, 12.491], [5.713, 2.379, 10.752], [0.088, 0.637, 9.399], [9.567, 6.902, 5.509], [3.467, 8.815, 13.924], [3.814, 2.524, 13.249], [7.925, 0.236, 10.986], [9.976, 4.324, 5.477], [4.895, 9.647, 8.198], [7.15, 6.618, 8.11], [6.222, 2.207, 5.316], [0.149, 8.576, 12.346], [1.317, 7.546, 10.271], [7.487, 4.775, 5.044], [0.604, 3.731, 7.602], [3.409, 4.463, 6.036], [5.507, 8.925, 6.879], [6.265, 3.812, 5.602], [5.831, 6.758, 15.344], [2.855, 1.427, 12.57], [0.049, 7.833, 7.899], [6.694, 1.936, 16.461], [2.859, 7.511, 6.498], [9.484, 0.364, 10.545], [9.984, 9.557, 5.898], [7.196, 1.715, 11.136], [9.77, 0.587, 6.391], [8.864, 3.564, 21.942], [1.872, 8.815, 21.949], [7.115, 10.228, 22.427], [3.615, 1.169, 23.956], [8.946, 0.363, 16.946], [2.738, 8.974, 16.231], [0.948, 1.523, 19.276], [5.366, 2.316, 23.53], [3.004, 1.783, 19.764], [4.309, 3.406, 17.778], [3.62, 8.86, 23.907], [0.023, 0.374, 15.857], [10.377, 5.633, 15.275], [1.868, 6.093, 22.139], [7.118, 6.419, 23.951], [2.737, 6.946, 16.048], [7.116, 4.978, 22.426], [1.867, 3.565, 21.945], [7.374, 6.84, 16.031], [5.37, 3.562, 21.943], [3.616, 10.228, 22.431], [7.044, 7.827, 19.662], [8.866, 8.813, 21.945], [9.572, 7.336, 16.068], [0.118, 6.419, 23.954], [5.365, 0.841, 22.142], [7.117, 1.17, 23.952], [2.48, 8.918, 18.18], [10.429, 4.004, 16.692], [3.871, 7.672, 20.214], [8.866, 2.316, 23.527], [3.618, 3.611, 23.901], [4.05, 4.872, 20.148], [1.869, 7.564, 23.531], [1.867, 0.843, 22.141], [0.116, 1.171, 23.954], [3.619, 6.417, 23.952], [1.255, 0.748, 17.55], [6.991, 5.102, 20.379], [9.355, 1.79, 19.27], [0.117, 10.23, 22.43], [3.617, 4.978, 22.425], [8.936, 8.881, 19.805], [0.219, 10.078, 20.204], [4.572, 2.983, 19.755], [5.522, 6.553, 20.09], [5.156, 8.025, 16.168], [2.001, 0.183, 15.125], [5.714, 7.207, 13.761], [5.368, 7.565, 23.527], [1.867, 2.316, 23.529], [0.116, 8.861, 23.905], [6.704, 8.044, 17.64], [5.556, 6.24, 18.124], [8.747, 8.278, 17.798], [8.867, 0.84, 22.139], [2.035, 8.17, 19.866], [5.365, 8.813, 21.942], [5.57, 0.478, 15.758], [3.914, 0.197, 16.695], [5.368, 6.09, 22.137], [10.401, 4.924, 20.279], [7.114, 8.862, 23.902], [7.616, 10.364, 19.977], [7.117, 3.612, 23.903], [0.56, 8.704, 16.036], [0.114, 3.612, 23.9], [0.117, 4.98, 22.427], [8.868, 7.565, 23.53], [8.868, 6.092, 22.14], [10.49, 7.475, 19.93], [7.665, 1.04, 18.279], [2.131, 4.24, 16.252], [6.095, 6.759, 11.457], [8.495, 3.881, 17.363], [0.332, 2.361, 15.62], [1.529, 4.541, 9.921], [6.529, 2.634, 19.093], [6.356, 3.914, 16.998], [8.605, 3.784, 19.654], [9.71, 6.34, 11.329], [10.161, 0.021, 13.816], [5.28, 5.272, 15.627], [5.868, 9.921, 14.127], [1.992, 5.594, 14.584], [3.425, 5.493, 17.598], [0.835, 3.305, 18.342], [2.869, 4.887, 11.392], [1.906, 10.161, 13.072], [2.668, 2.069, 16.372], [6.445, 10.012, 17.438], [8.927, 8.195, 14.334]]}, "structure_after_r2SCAN": {"cell_angstrom": [10.5, 10.5, 29.0], "elements": "O O O O O O Si O Si Si Si O O O O O Si Si Si O O O O O O Si Si Si O O O Si O O O O Si O O O O Si O O O O Si Si O O Si Si O O Si O O O O O Si Si Si Si O O O Si O O O Si O O Hf O O Hf Hf Hf O O O Hf O O O O Hf O O O Hf O O Hf O O O O Hf O Hf O O Hf O O O O O O Hf Hf Hf O Hf Hf O O O Hf Hf O Hf O O O Hf O Hf O O O O O O O O Hf Hf O O Hf O Tm O O O O Tm Gd O O O O Gd Gd O Tm Gd Tm O O", "tags": "01000110010010111010110110011101111010000110111101110000110000011010101022221112112112212212212122211122122221112211111112221112121121212122221111111111111111111111", "positions_angstrom": [[2.609, 7.785, 8.081], [1.882, 6.379, 19.061], [5.663, 5.964, 8.298], [4.306, 8.141, 6.133], [8.296, 1.01, 5.97], [8.107, 9.732, 12.264], [9.35, 9.295, 13.231], [8.242, 5.737, 7.293], [5.286, 4.387, 8.232], [8.617, 5.474, 10.535], [10.488, 8.053, 6.247], [6.395, 3.799, 7.223], [4.991, 2.903, 12.13], [2.153, 3.563, 5.513], [5.514, 3.604, 9.661], [1.19, 9.927, 9.297], [5.0, 8.886, 13.44], [8.825, 5.439, 5.807], [1.287, 8.323, 8.872], [3.838, 4.085, 7.57], [4.933, 1.125, 10.061], [4.442, 6.044, 10.956], [0.274, 1.742, 5.803], [7.437, 5.104, 11.517], [3.088, 4.067, 13.434], [6.728, 1.001, 6.3], [0.624, 3.317, 6.047], [0.3, 6.162, 19.273], [7.8, 6.696, 9.604], [9.423, 4.339, 9.666], [6.477, 1.127, 7.928], [5.786, 0.187, 9.059], [10.045, 6.024, 17.863], [7.009, 9.961, 9.872], [4.317, 2.112, 14.781], [6.797, 8.0, 7.317], [0.412, 3.72, 9.222], [1.538, 8.068, 5.729], [9.853, 0.628, 7.998], [2.889, 5.972, 6.058], [6.051, 10.086, 5.876], [0.537, 7.166, 11.634], [0.627, 2.141, 9.68], [4.785, 4.361, 5.153], [5.136, 8.82, 11.863], [1.592, 6.304, 12.482], [5.709, 2.395, 10.769], [0.087, 0.652, 9.397], [9.567, 6.902, 5.509], [3.45, 8.928, 14.014], [3.834, 2.612, 13.3], [7.921, 0.241, 10.983], [9.976, 4.324, 5.477], [4.895, 9.647, 8.198], [7.15, 6.618, 8.11], [6.222, 2.207, 5.316], [0.142, 8.59, 12.394], [1.292, 7.579, 10.281], [7.487, 4.775, 5.044], [0.604, 3.731, 7.602], [3.409, 4.463, 6.036], [5.507, 8.925, 6.879], [6.265, 3.812, 5.602], [5.867, 6.883, 15.391], [2.829, 1.583, 12.575], [0.049, 7.833, 7.899], [6.575, 2.013, 16.536], [2.859, 7.511, 6.498], [9.476, 0.373, 10.536], [9.984, 9.557, 5.898], [7.19, 1.719, 11.14], [9.77, 0.587, 6.391], [8.909, 3.648, 21.967], [1.916, 8.899, 21.974], [7.159, 10.313, 22.452], [3.659, 1.253, 23.981], [8.846, 0.562, 16.862], [2.569, 9.179, 16.327], [0.902, 1.588, 19.251], [5.411, 2.4, 23.555], [2.964, 1.912, 19.686], [4.311, 3.544, 17.798], [3.664, 8.944, 23.932], [-0.058, 0.573, 15.817], [10.428, 5.815, 15.342], [1.912, 6.177, 22.164], [7.162, 6.504, 23.976], [2.712, 7.174, 16.15], [7.161, 5.063, 22.451], [1.912, 3.649, 21.97], [7.413, 6.9, 16.075], [5.414, 3.646, 21.968], [3.66, 10.312, 22.455], [7.092, 7.918, 19.707], [8.911, 8.897, 21.97], [9.561, 7.469, 16.112], [0.162, 6.503, 23.978], [5.409, 0.926, 22.166], [7.161, 1.254, 23.977], [2.356, 9.086, 18.27], [10.421, 4.154, 16.692], [3.913, 7.741, 20.132], [8.91, 2.4, 23.552], [3.662, 3.695, 23.926], [4.089, 4.973, 20.185], [1.913, 7.648, 23.556], [1.911, 0.927, 22.166], [0.16, 1.255, 23.979], [3.663, 6.502, 23.977], [1.18, 0.853, 17.507], [7.034, 5.194, 20.421], [9.317, 1.821, 19.269], [0.161, 10.314, 22.455], [3.661, 5.063, 22.45], [8.957, 9.009, 19.854], [0.235, 10.2, 20.25], [4.555, 3.089, 19.735], [5.589, 6.638, 20.13], [5.233, 8.129, 16.25], [1.938, 0.36, 15.118], [5.733, 7.355, 13.816], [5.412, 7.649, 23.552], [1.911, 2.4, 23.554], [0.16, 8.945, 23.93], [6.75, 8.133, 17.7], [5.664, 6.294, 18.173], [8.766, 8.436, 17.83], [8.911, 0.924, 22.164], [2.054, 8.248, 19.927], [5.409, 8.897, 21.967], [5.53, 0.51, 15.861], [3.842, 0.292, 16.746], [5.412, 6.175, 22.162], [10.457, 5.03, 20.344], [7.158, 8.946, 23.927], [7.61, 10.448, 20.031], [7.161, 3.697, 23.928], [0.483, 8.902, 16.057], [0.158, 3.696, 23.925], [0.161, 5.064, 22.452], [8.912, 7.649, 23.555], [8.912, 6.176, 22.164], [10.489, 7.597, 19.995], [7.616, 1.137, 18.309], [2.115, 4.399, 16.334], [6.112, 6.894, 11.499], [8.484, 3.945, 17.303], [0.321, 2.532, 15.611], [1.546, 4.569, 9.911], [6.511, 2.721, 19.125], [6.346, 4.036, 16.98], [8.67, 3.887, 19.626], [9.683, 6.394, 11.342], [10.119, 0.111, 13.794], [5.229, 5.423, 15.638], [5.856, 10.049, 14.176], [2.08, 5.771, 14.632], [3.466, 5.691, 17.672], [0.71, 3.378, 18.357], [2.917, 4.872, 11.395], [1.91, 10.272, 13.07], [2.648, 2.209, 16.401], [6.418, 10.091, 17.532], [8.906, 8.288, 14.384]]}, "notes_on_the_results": {"known_limit": "Where our DFT code holds a lanthanide's 4f shell in the core, it uses pslibrary's PAW files with an added f projector. That projector was set by agreement with VASP, so a repeat in VASP isn't wholly independent. "}, "run_times": ["melt and quench of 2 cells with the learned potential PET-MAD, 64 runs (164 atoms): 3,252 to 5,712 s each on 4 vCPUs (AMD EPYC, Intel Xeon).", "r²SCAN relaxation in VASP, 128 runs (164 atoms): 1,380 to 11,804 s each on 16 vCPUs (AMD EPYC, Intel Xeon).", "HSE06 single point in VASP, 4 runs (164 atoms): 1,364 to 2,276 s each on 16 vCPUs (AMD EPYC)."]}